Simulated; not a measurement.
{"series": "Knocking SiH off Si(111), with one H on each top Si atom, from atom 45", "what_changes": "the kick's angle from the normal, at one azimuth", "about": "These values are gathered from the members' own records, and the series may have further members that aren't given here. A pair of members is compared in the methods that have both. The methods disagree on it if two put it in opposite orders, each by more than any stated margin, and it's otherwise too close to tell if one is within that margin. Signs are counted likewise. A percentage is null where the mean size is within the margin. Agreement between methods doesn't show that they're right.", "quantities": [{"quantity": "the least kick that takes it off, in eV", "methods_and_checks": ["Molecular dynamics in r²SCAN in VASP, on few k-points, with each threshold found to within 3%. Where surfaces are compared, each has one site, chosen for its few bonds to the host, and beside a foreign atom if any is. It needn't be the easiest site. A group's atoms all get the same velocity, and the threshold for a recoil of just one of them could be quite different. A sample was searched again in other functionals. Three thresholds in r²SCAN were checked against electron-beam damage. A threshold's largest part is the energy to free an atom, which was checked by 24 elements' cohesive energies, without zero-point or spin–orbit terms. In r²SCAN those are a mean of 0.36 eV (6%) off, and the differences between elements 0.51 eV (25%), of which 94% have the right sign. The three thresholds meet the marks that were set beforehand, but those differences miss theirs, of 20%, so a comparison between elemental solids is rough."], "members": [{"member": "0°", "r²SCAN": 8.51}, {"member": "25°", "r²SCAN": 9.77}, {"member": "50°", "note": "After a weaker kick it comes back while moving fast sideways, and might then bounce off.", "r²SCAN": 10.0}]}, {"quantity": "the frozen removal energy, in eV", "methods_and_checks": ["In VASP, on few k-points. The energy to take the kicked atoms far away with every atom frozen, theirs and the slab's, as single points on the r²SCAN structure. The slab and the free atoms are each neutral, and each the lowest that a few starting spins led to. The other methods start from r²SCAN's electronic states, and only rVV10 has long-range dispersion. Nothing relaxes, so it's more than a desorption energy. It can't be measured."], "members": [{"member": "0°", "r²SCAN": 6.95, "r²SCAN+rVV10": 7.11, "PBEsol": 6.85, "RPBE": 6.1, "HSE06": 7.1}, {"member": "25°", "r²SCAN": 6.95, "r²SCAN+rVV10": 7.11, "PBEsol": 6.85, "RPBE": 6.1, "HSE06": 7.1}, {"member": "50°", "r²SCAN": 6.95, "r²SCAN+rVV10": 7.11, "PBEsol": 6.85, "RPBE": 6.1, "HSE06": 7.1}], "agreement": {"margin": 0.1, "all methods": {"on_each_member's_sign": {"agree": 3, "disagree": 0}, "on_each_pair's_order": {"agree": 0, "disagree": 0, "too_close_to_tell": 3}}, "r²SCAN+rVV10 against r²SCAN": {"on_each_member's_sign": {"agree": 3, "disagree": 0}, "on_each_pair's_order": {"agree": 0, "disagree": 0, "too_close_to_tell": 3}, "mean_difference": 0.16, "mean_absolute_difference_as_percent_of_the_mean_size": 2.3, "mean_absolute_difference_in_changes_between_members_as_percent_of_their_mean_size": null}, "PBEsol against r²SCAN": {"on_each_member's_sign": {"agree": 3, "disagree": 0}, "on_each_pair's_order": {"agree": 0, "disagree": 0, "too_close_to_tell": 3}, "mean_difference": -0.1, "mean_absolute_difference_as_percent_of_the_mean_size": 1.4, "mean_absolute_difference_in_changes_between_members_as_percent_of_their_mean_size": null}, "RPBE against r²SCAN": {"on_each_member's_sign": {"agree": 3, "disagree": 0}, "on_each_pair's_order": {"agree": 0, "disagree": 0, "too_close_to_tell": 3}, "mean_difference": -0.85, "mean_absolute_difference_as_percent_of_the_mean_size": 12.2, "mean_absolute_difference_in_changes_between_members_as_percent_of_their_mean_size": null}, "HSE06 against r²SCAN": {"on_each_member's_sign": {"agree": 3, "disagree": 0}, "on_each_pair's_order": {"agree": 0, "disagree": 0, "too_close_to_tell": 3}, "mean_difference": 0.15, "mean_absolute_difference_as_percent_of_the_mean_size": 2.2, "mean_absolute_difference_in_changes_between_members_as_percent_of_their_mean_size": null}}}]}